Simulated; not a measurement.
{"formula": "Rb4KBr5", "space_group": "Immm", "property": "effective masses", "method": {"name": "r²SCAN+rVV10 without spin–orbit coupling or phonons, as the bare bands' conductivity masses, averaged over each edge's carriers at 300 K", "program": "The DFT code and BoltzTraP2 26.3.1", "known_error": "We have no test on bands as narrow as its holes', whose masses depend strongly on the functional, and whose real carriers often hop as small polarons, while in our tests the electrons' masses of 12 semiconductors were 8% off HSE06's."}, "notes": ["A carrier's mass is the harmonic mean over directions.", "The distance to the next band is the least at one k-point, among the states within 0.1 eV of the edge.", "The remaining notes are on the crystal's structure and ground state.", "The gap of a halide in r²SCAN+rVV10 is typically 25 to 35% too narrow, by our tests."], "structure": {"cell": {"a": 4.792, "b": 6.795, "c": 24.016}, "sites": [["Rb", "4i", 0, 0, 0.1973], ["Rb", "4i", 0, 0, 0.4004], ["K", "2a", 0, 0, 0], ["Br", "2d", 0.5, 0, 0.5], ["Br", "4j", 0.5, 0, 0.0948], ["Br", "4j", 0.5, 0, 0.2987]], "relaxed_in": "r²SCAN+rVV10", "starting_structure": "a calculated one from the Alexandria database"}, "values": {"electron_mass_mₑ": 0.39, "electron_density_of_states_mass_mₑ": 0.38, "effective_density_of_conduction_states_at_300_K_per_cm3": 5.9e+18, "conduction_bottom_at": "Γ", "distance_to_the_next_conduction_band_eV": 1.2, "hole_mass_mₑ": 3.5, "hole_masses_by_direction_mₑ": {"along a": 3.3, "along b": 3.4, "along c": 4.0}, "hole_density_of_states_mass_mₑ": 6.0, "effective_density_of_valence_states_at_300_K_per_cm3": 3.6e+20, "valence_top_at": "Γ", "distance_to_the_next_valence_band_eV": 0.0}, "ground_state": {"method": "r²SCAN+rVV10", "program": "dft", "energy_above_hull_meV_per_atom": 5, "magnetic_order": "none"}, "run_times": {"this_property": ["r²SCAN+rVV10 single point with band energies, 5 runs (10 atoms, 25 k-points): from 8 s (bands at 97 k-points) to 25 s (bands at 320 k-points) on 16 vCPUs (Intel Xeon), summing to 79 s.", "BoltzTraP2, band interpolation and Boltzmann transport (10 atoms, 13 bands, 216 irreducible k-points): 7 s on 4 vCPUs (AMD EPYC).", "Together these used 22 vCPU-minutes."]}}